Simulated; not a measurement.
{"formula": "Li6CuB4O10", "space_group": "P-1", "property": "band gap", "method": {"name": "HSE06, without phonons or spin–orbit coupling", "program": "dft", "known_error": "In our tests on nine magnetic oxides of copper, HSE06's gap was always wider than the measured one, by 1.4 eV on average."}, "notes": ["The least direct gap is taken within one spin.", "Excitations within a partly filled d shell can absorb light far below this gap.", "Coordinates of k are in the reciprocal axes of the conventional cell.", "The remaining notes are on the crystal's structure and ground state.", "r²SCAN can choose the wrong magnetic order, or give one to a crystal that really has none."], "caution": "The crystal's structure or ground state is in some doubt; see the notes after the results.", "values": {"band_gap_eV": 3.97, "gap_type": "between opposite spins", "valence_top_at": "zone-boundary point k = (0, 0.5, −0.5)", "conduction_bottom_at": "Γ", "least_direct_gap_eV": 4.79, "least_direct_gap_at": "zone-boundary point k = (0, 0, 0.5)", "sizes_of_the_largest_moments_within_atomic_spheres_μB": {"Cu": 0.75}}, "structure": {"cell": {"a": 4.818, "b": 9.211, "c": 13.871, "alpha": 104.11, "beta": 96.32, "gamma": 94.51}, "sites": [["Li", "2i", 0.0462, 0.8043, 0.815], ["Li", "2i", 0.0648, 0.3784, 0.0323], ["Li", "2i", 0.0889, 0.0807, 0.8111], ["Li", "2i", 0.2116, 0.9398, 0.6318], ["Li", "2i", 0.3298, 0.1412, 0.4877], ["Li", "2i", 0.3685, 0.4326, 0.9135], ["Li", "2i", 0.3815, 0.1727, 0.3119], ["Li", "2i", 0.4419, 0.5715, 0.6041], ["Li", "2i", 0.4921, 0.4044, 0.197], ["Cu", "1a", 0, 0, 0], ["Cu", "2i", 0.2993, 0.3165, 0.6697], ["B", "2i", 0.0807, 0.4514, 0.3322], ["B", "2i", 0.1749, 0.6851, 0.4804], ["B", "2i", 0.2019, 0.6583, 0.1833], ["B", "2i", 0.2755, 0.894, 0.3313], ["B", "2i", 0.4129, 0.7744, 0.995], ["B", "2i", 0.4602, 0.9989, 0.1477], ["O", "2i", 0.0278, 0.5881, 0.0999], ["O", "2i", 0.057, 0.2541, 0.5463], ["O", "2i", 0.1159, 0.7848, 0.249], ["O", "2i", 0.1616, 0.8062, 0.9531], ["O", "2i", 0.1626, 0.0246, 0.3574], ["O", "2i", 0.1876, 0.5255, 0.6963], ["O", "2i", 0.1903, 0.0324, 0.1335], ["O", "2i", 0.22, 0.3415, 0.2812], ["O", "2i", 0.2387, 0.5442, 0.422], ["O", "2i", 0.3515, 0.9255, 0.773], ["O", "2i", 0.3613, 0.7505, 0.563], ["O", "2i", 0.4395, 0.1232, 0.9178], ["O", "2i", 0.4601, 0.615, 0.206], ["O", "2i", 0.4683, 0.1284, 0.6256], ["O", "2i", 0.4713, 0.3535, 0.0423]], "relaxed_in": "r²SCAN", "starting_structure": "a calculated one from the Materials Project"}, "ground_state": {"method": "r²SCAN", "program": "dft", "energy_above_hull_meV_per_atom": 13, "band_gap_eV": 1.64, "magnetic_order": "ferromagnetic", "kind_of_order_is_decided_in_this_method": false}, "notes_on_the_results": {"notes": ["The valence top is in the majority spin, and the conduction bottom in the other.", "The remaining notes are on the crystal's structure and ground state.", "The magnetic order is undecided, since the lowest states are too close to rank with confidence."]}, "run_times": {"this_property": ["HSE06 single point with band energies (63 atoms, 20 k-points, bands at 6 k-points, spin-polarised): 77 s on 32 vCPUs (AMD EPYC)."]}}